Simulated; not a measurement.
{"formula": "SrPd2SnSb", "space_group": "P4/nmm", "property": "orbital make-up of the electronic states", "method": {"name": "r²SCAN, with Löwdin's projections of the states", "program": "our DFT code", "known_error": "In our tests on 61 crystals, our DFT code and VASP agreed within 0.05 eV on a centre and 1 point on a share nine times in ten, but another choice of orbitals often changes a share by 10 to 60% of itself, and typically moves a centre by 0.1 eV, or by 0.3 for an early metal's d and 0.7 for a metal's p."}, "notes": ["Our DFT code projects the states on free atoms' orbitals, made orthogonal by Löwdin's method, and our own script averages over energy, so counts and shares are approximate.", "A shell's centre is the mean energy of the middle 80% of its filled states, over all its element's atoms, and its marks are the means around their 10% and 90% points. Its count includes its share of the bonds, so a formally empty shell has one too.", "Energies are from the Fermi level, and states are counted down to −12 eV, or −17 for Sn 5s, Sn 5p, Sb 5s and Sb 5p. A shell may have gaps between its marks, so its centre is a mean and needn't be a level. Weight in a distant band can pull a mark far out, and the centre too.", "Densities of states are of both spins, and are converged to about 5%, except beside narrow peaks and in dips. Those at the Fermi level are averaged over about 0.1 eV, so beside a steep edge they take in its tail.", "The rest of the states lies in shells that aren't named, such as most elements' outer s, or in no orbital, as between the atoms. Most metals' empty p shells aren't projected on, so their neighbours' counts and shares take in part of that weight.", "The empty d shell of Sr is projected on for the shares, and not for the counts.", "The d shell of Sr is wide enough to take in part of the neighbours' states, so its weight at the Fermi level can be too high.", "These states are calculated without spin–orbit coupling, which would split Sb 5p and Sn 5p."], "values": {"filled_shells": {"Pd 4d": {"electrons_per_atom": 9.4, "centre_eV": -3.28, "lower_mark_eV": -4.6, "upper_mark_eV": -1.8}, "Sn 5s": {"electrons_per_atom": 1.5, "centre_eV": -7.52, "lower_mark_eV": -9.7, "upper_mark_eV": -2.0}, "Sn 5p": {"electrons_per_atom": 2.9, "centre_eV": -2.9, "lower_mark_eV": -6.5, "upper_mark_eV": -0.5}, "Sb 5s": {"electrons_per_atom": 1.6, "centre_eV": -9.81, "lower_mark_eV": -10.5, "upper_mark_eV": -4.6}, "Sb 5p": {"electrons_per_atom": 3.8, "centre_eV": -3.19, "lower_mark_eV": -5.0, "upper_mark_eV": -0.5}}, "states_at_the_fermi_level_per_eV_per_atom": 0.46, "mean_states_per_eV_per_atom_in_ranges_from_the_fermi_level": {"−1.5 to 0 eV": 0.57, "−0.3 to 0 eV": 0.49, "0 to 0.3 eV": 0.43, "0 to 1.5 eV": 0.36}, "shares_at_the_fermi_level_percent": {"Sb 5p": 27, "Pd 4d": 26, "Sr 4d": 18, "Sn 5p": 16, "Sn 5s": 4, "Sb 5s": 2, "the rest": 7}, "states_at_the_fermi_level_per_eV_per_atom_of_its_element": {"Sr 4d": 0.42, "Pd 4d": 0.31, "Sn 5s": 0.084, "Sn 5p": 0.37, "Sb 5s": 0.037, "Sb 5p": 0.63}}, "structure": {"origin_choice": 2, "cell": {"a": 4.593, "c": 10.965}, "sites": [["Sr", "2c", 0.25, 0.25, 0.2416], ["Pd", "2a", 0.75, 0.25, 0], ["Pd", "2c", 0.25, 0.25, 0.6313], ["Sn", "2b", 0.75, 0.25, 0.5], ["Sb", "2c", 0.25, 0.25, 0.8726]], "relaxed_in": "r²SCAN", "starting_structure": "a calculated one from the Open Quantum Materials Database"}, "ground_state": {"method": "r²SCAN", "program": "our DFT code", "energy_above_hull_meV_per_atom": 0, "magnetic_order": "none"}, "notes_on_the_results": {"notes": ["Within 1.5 eV of the Fermi level the density of states, per eV and atom and averaged over about 0.1 eV, is highest (0.81) at −1.00 eV. It stays above half of that from −1.58 to +0.33 eV, which reaches beyond those 1.5 eV. Within 1.5 eV of the Fermi level it is lowest (0.29) at +1.30 eV.", "The remaining notes are on the crystal's structure and ground state.", "The crystal's relaxation began in space group P2_1/m with 10 atoms in the primitive cell, and ended within 0.03 Å of the higher symmetry of space group P4/nmm."]}, "run_times": {"this_property": ["Our DFT code, r²SCAN single point with density of states, 2 runs (10 atoms, 256 k-points, 1,176-point k-mesh for the density of states): 43 to 48 s each on 16 vCPUs (AMD EPYC).", "Of these, the runs added for the analysis of the shells (methods run: r²SCAN) used 13 vCPU-minutes.", "Of these, the runs added for the analysis of the Fermi level (methods run: r²SCAN) used 11 vCPU-minutes.", "A calculation may also rest on runs that weren't added for it."]}}